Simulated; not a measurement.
{"formula": "CrVO4", "space_group": "Pmn2_1", "property": "effective masses", "method": {"name": "r²SCAN+U without spin–orbit coupling or phonons, as the bare bands' conductivity masses, averaged over each edge's carriers at 300 K", "program": "The DFT code and BoltzTraP2 26.3.1"}, "notes": ["A carrier's mass is the harmonic mean over directions.", "The distance to the next band is the least at one k-point, among the states within 0.1 eV of the edge.", "A density-of-states mass is that of one band with both spins which would hold as many carriers.", "The moments are held in their order, which a real crystal may have lost at 300 K. Another order, even of nearly the same energy, can halve or double a heavy mass.", "These masses can depend strongly on the U, and with the same U two codes differed by a quarter in one of our tests. Real carriers in such a crystal may hop as small polarons, which are left out.", "Coordinates of k are in the reciprocal axes of the conventional cell.", "The remaining notes are on the crystal's structure and ground state.", "In our tests on oxides, the gap in r²SCAN with a U missed measured ones by 0.5 eV on average, and was about as often too wide as too narrow.", "r²SCAN+U can choose the wrong magnetic order, or give one to a crystal that really has none."], "caution": "Some of these results are doubtful; see the notes after them.", "values": {"electron_mass_mₑ": 3.5, "electron_masses_by_direction_mₑ": {"along a": 1.8, "along c": 5.9, "along b": 8.5}, "electron_density_of_states_mass_mₑ": 5.9, "effective_density_of_conduction_states_at_300_K_per_cm3": 3.6e+20, "conduction_bottom_at": "near k = (0.22, 0.22, 0.04)", "distance_to_the_next_conduction_band_of_its_spin_eV": 0.01, "distance_to_the_conduction_bottom_of_the_other_spin_eV": 0.22, "hole_mass_mₑ": 2.0, "hole_masses_by_direction_mₑ": {"along a": 1.7, "along c": 2.0, "along b": 2.5}, "hole_density_of_states_mass_mₑ": 1.9, "effective_density_of_valence_states_at_300_K_per_cm3": 6.6e+19, "valence_top_at": "near k = (0, 0, 0.36)", "distance_to_the_next_valence_band_of_its_spin_eV": 0.0, "distance_to_the_valence_top_of_the_other_spin_eV": 1.03}, "structure": {"cell": {"a": 6.36, "b": 6.509, "c": 5.766}, "sites": [["Cr", "2a", 0, 0.2399, 0], ["Cr", "2a", 0, 0.7514, 0.2477], ["V", "2a", 0, 0.2141, 0.5083], ["V", "2a", 0, 0.7241, 0.7686], ["O", "2a", 0, 0.5468, 0.9927], ["O", "2a", 0, 0.572, 0.5177], ["O", "2a", 0, 0.9407, 0.9824], ["O", "2a", 0, 0.9464, 0.5032], ["O", "4b", 0.1944, 0.247, 0.7337], ["O", "4b", 0.194, 0.2509, 0.2644]], "relaxed_in": "r²SCAN+U (U = 1 eV on Cr and 1 eV on V)", "starting_structure": "a calculated one from the Open Quantum Materials Database"}, "ground_state": {"method": "r²SCAN+U", "program": "dft", "energy_above_hull_meV_per_atom": 44, "magnetic_order": "ferromagnetic"}, "notes_on_the_results": {"notes": ["The gap of these bands, 0.67 eV, is well under HSE06's, 1.76, but HSE06 can overstate the gaps of such compounds, so either may be the nearer.", "The remaining notes are on the crystal's structure and ground state.", "The crystal's relaxation began in space group I4_1md with 12 atoms in the primitive cell, and didn't keep that symmetry.", "The crystal lies 44 meV per atom above another structure of this formula, a measured one (COD 1537316) in space group Cmcm.", "The gap depends on the magnetic order: on the k-points of the final runs in r²SCAN+U, an order with opposed spins at +5.7 meV per Cr has a gap about 0.3 eV wider than the given order's."], "on_the_method": {"known_error": "We have no test on magnets or on bands as narrow as its electrons', whose masses depend strongly on the functional and the U, and whose real carriers often hop as small polarons."}}, "run_times": {"this_property": ["r²SCAN+U single point with band energies, 7 runs (24 atoms, 160 k-points, spin-polarised): from 20 s (bands at 1 k-point) to 1.8 min (bands at 320 k-points) on 16 vCPUs, summing to 7.8 min.", "BoltzTraP2, band interpolation and Boltzmann transport (24 atoms, 13 bands, 662 irreducible k-points): 29 s on 4 vCPUs (AMD EPYC).", "Together these used 2.1 vCPU-hours."]}}